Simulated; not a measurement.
{"formula": "Ca3Ta4O12F2", "space_group": "R-3m", "property": "Seebeck coefficient against doping and temperature", "of": {"carriers": "electrons"}, "method": {"name": "Boltzmann equation at a constant relaxation time, on r²SCAN's bands with spin–orbit coupling", "program": "The DFT code and BoltzTraP2 26.3.1", "known_error": "In our only tests with gaps over 1 eV in r²SCAN, on three oxides and TiCoSb, whose gaps reach 2.2 eV, it fell short of all 14 measured coefficients, typically by a third."}, "notes": ["BoltzTraP2 interpolated the bands from 101 k-points that symmetry leaves distinct, and misses further points near the edges by about 1 meV.", "Each mass is that of one parabolic band with as many electrons and the same conductivity or Seebeck coefficient.", "The values without an axis are for grains of all orientations side by side.", "While one sign of carrier conducts, the coefficient depends on how the relaxation time changes with energy, and not on its length. The second set of values has scattering in proportion to the density of states, which in doped crystals missed measurements by more, nearly always falling short, and sometimes had the wrong sign.", "The highest power factor is sought among the dopings of 10¹⁷ to 10²¹ per cm³ that give the coefficient the carriers' own sign, and leave the Fermi level within 0.5 eV of the gap.", "Doping only moves the Fermi level in the static crystal's bands, which is crude at 10²¹ per cm³. Phonon drag and polarons are left out, and whether the crystal can be so doped or so heated isn't calculated.", "The remaining notes are on the crystal's structure and ground state.", "In a wide-gap oxide of Ti, V, Nb, Ta, Mo or W, the gap in r²SCAN is typically 0 to 15% below the measured edge of absorption, by our tests."], "caution": "The crystal's structure or ground state is in some doubt; see the notes after the results.", "structure": {"cell": {"a": 7.422, "c": 17.81}, "sites": [["Ca", "9d", 0.5, 0, 0.5], ["Ta", "3b", 0, 0, 0.5], ["Ta", "9e", 0.5, 0, 0], ["O", "18h", 0.1236, 0.8764, 0.6913], ["O", "18h", 0.1302, 0.8698, 0.4415], ["F", "6c", 0, 0, 0.138]], "relaxed_in": "r²SCAN", "starting_structure": "a calculated one from the Materials Project"}, "values": {"net_doping_per_cm3": [1e+18, 1e+19, 1e+20, 1e+21], "seebeck_coefficient_microvolt_per_K": {"300 K": [-552, -359, -196, -75], "600 K": [-686, -489, -297, -125], "900 K": [-744, -546, -349, -161]}, "seebeck_coefficient_with_scattering_by_density_of_states_microvolt_per_K": {"300 K": [-430, -238, -85, -24], "600 K": [-570, -373, -186, -47], "900 K": [-649, -451, -257, -84]}, "seebeck_coefficient_by_axis_microvolt_per_K": {"a": {"300 K": [-551, -358, -196, -75], "600 K": [-687, -489, -297, -126], "900 K": [-745, -547, -350, -163]}, "c": {"300 K": [-552, -359, -196, -75], "600 K": [-686, -488, -296, -124], "900 K": [-743, -544, -348, -159]}}, "conductivity_over_relaxation_time_1e18_per_ohm_m_s": {"300 K": [0.026, 0.26, 2.4, 18], "600 K": [0.019, 0.18, 1.8, 14], "900 K": [0.013, 0.13, 1.2, 10]}, "conductivity_over_relaxation_time_by_axis_1e18_per_ohm_m_s": {"a": {"300 K": [0.02, 0.2, 1.8, 14], "600 K": [0.014, 0.14, 1.4, 11], "900 K": [0.0097, 0.097, 0.95, 7.8]}, "c": {"300 K": [0.039, 0.38, 3.5, 27], "600 K": [0.028, 0.27, 2.6, 21], "900 K": [0.019, 0.19, 1.8, 15]}}, "fermi_level_above_the_conduction_band_bottom_eV": {"300 K": [-0.09, -0.03, 0.04, 0.16], "600 K": [-0.27, -0.15, -0.02, 0.13], "900 K": [-0.48, -0.3, -0.12, 0.08]}, "conductivity_mass_in_electron_masses": {"300 K": [1.1, 1.1, 1.2, 1.5], "600 K": [1.5, 1.5, 1.6, 2.0], "900 K": [2.2, 2.2, 2.3, 2.7]}, "seebeck_mass_in_electron_masses": {"300 K": [1.6, 1.6, 2.0, 2.6], "600 K": [2.2, 2.2, 2.3, 2.4], "900 K": [2.3, 2.3, 2.3, 2.3]}, "highest_power_factor_over_relaxation_time_1e10_W_per_m_K2_s": {"300 K": 13, "600 K": 24, "900 K": 27}, "doping_at_that_power_factor_per_cm3": {"300 K": 5e+20, "600 K": 5e+20, "900 K": 7e+20}, "seebeck_coefficient_at_that_power_factor_microvolt_per_K": {"300 K": -116, "600 K": -168, "900 K": -185}, "gap_of_these_bands_eV": 3.92}, "ground_state": {"method": "r²SCAN", "program": "dft", "energy_above_hull_meV_per_atom": 21, "magnetic_order": "none"}, "notes_on_the_results": {"notes": ["The bands have a gap of 3.92 eV, against a gap of 4.01 eV without spin–orbit coupling.", "Within 0.3 eV of their bottom, the conduction bands have minima at Γ (one valley), at Γ (one valley, 0.04 eV higher) and at Γ (one valley, 0.16 eV higher).", "The remaining notes are on the crystal's structure and ground state.", "Another structure of this formula, one from the Materials Project in space group P4_332, lies 18 meV per atom below the crystal."]}, "run_times": {"this_property": ["r²SCAN+SOC single point with band energies, 3 runs (21 atoms, 50 k-points): from 22 s (bands at 12 k-points) to 2.1 min (bands at 110 k-points) on 16 vCPUs (Intel Xeon), summing to 2.9 min.", "BoltzTraP2, band interpolation and Boltzmann transport (21 atoms, 18 bands, 101 irreducible k-points): 5 s on 4 vCPUs (AMD EPYC).", "BoltzTraP2, band interpolation and search for valleys (21 atoms, 18 bands, 101 irreducible k-points): 2 s on 4 vCPUs (AMD EPYC).", "Together these used 47 vCPU-minutes."]}}